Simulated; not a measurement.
{"material": "amorphous Al₀.₇Si₀.₃O₁.₆₅ on InP", "family": "amorphous insulators on silicon, germanium and other cubic channels", "design": {"channel": "InP", "host": "Al", "guest": "Si", "share": 0.3, "nitrogen": 0}, "what": "one periodic stack of amorphous Al₀.₇Si₀.₃O₁.₆₅ and InP(001), with two interfaces", "formula": "Al44In48O116P40Si19", "method": "A stack is periodic, with two abrupt interfaces on InP(001), and has no native oxide, interlayer, hydrogen or fixed charge. Both of the channel's faces end in In. The insulator has just enough extra anions to take the electrons of the faces' cut bonds. The insulator was melted and quenched between the faces by the learned potential PET-MAD, with every mass set to 25 u, under restraints that keep the channel whole, its back bonds free of anions, the anions apart and the film unpolarised. Then r²SCAN relaxed it for up to about eight steps at one k-point, with the channel's inner planes held, and lined up the two sides by the potentials at their atoms. The insulator's edges are medians over 6 cells of the glass alone, which PET-MAD quenched and r²SCAN relaxed. They are from PBE0 with 1/ε∞ of exact exchange, in one snapshot of PET-MAD's zero-point and 300 K vibrations. The channel's edges are HSE06's at r²SCAN's lattice, with the valence edge raised as spin–orbit coupling raises r²SCAN's. The code is our DFT code, but for the channel's lattice and spin–orbit shift and the glass's ε∞, which are VASP's.", "check_against_measurements": {"summary": "This method failed its check, against internal photoemission from one group on 12 channels and photoemission from seven groups on silicon. Between channels, a change in the insulator's conduction edge over the channel's valence edge was 0.68 eV off (root mean square), where 0.5 was allowed and predicting no change gives 0.70. A change of insulator was 0.69 eV off for electrons, against 0.64, and 0.87 for holes, against 0.92. Without silica, both were about twice as far off as predicting no change. Against internal photoemission, the conduction edges of insulators other than silica lay 0.5 eV too low on silicon, on average, and 0.5 eV too high on germanium. Barriers for holes were 0.7 eV too high on average, and Al₂O₃'s and HfO₂'s on silicon 0.9 to 2.3 eV too high. Nine of the alloy channels weren't compared, SiGe among them. The channel's gap, which the barrier for electrons subtracts, is unchecked, as are the density, the permittivity and the bonds.", "properties": {}}, "caveats": ["The potential feels no long-range field, and it sets where the ions near the interface end up, and so the interface's dipole. Melting eight pairs again in r²SCAN moved their mean barriers by up to 0.7 eV, and the standard errors leave that out.", "A stack has a gap if r²SCAN gives it over 0.3 eV at its one k-point. The others are averaged in, and the mean is unsound if they are the majority.", "By our own rule, a cell is partly crystallised if its cations' strongest Bragg peak is over half a perfect crystal's. Glassy ones have 0.15 to 0.4 of it, and some lie between.", "The hybrid's gaps of these glasses can miss those of real films by about 2 eV either way. Silica's is 9.9 eV against a measured 8.9 (Afanas'ev and Stesmans, 2000)."], "against_photoemission": "This very pair wasn't compared. In the check's Al₂O₃ on InP, the insulator's conduction edge over the channel's valence edge is within 0.1 eV of one group's measured value, and the barrier for holes is 1.08 eV above what follows from that group's gap of the insulator. This design may miss by another amount.", "this_stack": {"electron_barrier_ev": 4.078, "hole_barrier_ev": 2.46, "r2scan_gap_at_one_k_point_ev": 1.275}, "mean_of_all_stacks": {"electron_barrier_ev": 3.497, "hole_barrier_ev": 3.041, "percent_with_a_gap": 100.0}, "partly_crystallised": false, "strongest_bragg_peak_of_the_cations": 0.196, "mean_atom_of_the_channel_faces": {"bonds_to_insulator_anions": 2.312, "bonds_to_insulator_cations": 0.5, "bonds_along_the_face": 0.0, "share_with_under_four_bonds": 0.188}, "largest_force_left_ev_angstrom": 0.063, "quench_ps": 13.8, "structure_from_learned_potential": {"lattice_angstrom": [[11.81, 0.0, 0.0], [0.0, 11.81, 0.0], [0.0, 0.0, 33.136]], "sites_fractional": [["In", 0.9744, 0.9794, 0.4495], ["In", 0.2553, 0.2744, 0.446], ["In", 0.9362, 0.4296, 0.4474], ["In", 0.2699, 0.7775, 0.4323], ["In", 0.497, 0.0151, 0.4366], ["In", 0.7498, 0.2485, 0.4445], ["In", 0.5358, 0.5262, 0.4583], ["In", 0.7643, 0.759, 0.4375], ["P", 0.1156, 0.3759, 0.4013], ["P", 0.3587, 0.1348, 0.3969], ["P", 0.1085, 0.8739, 0.3991], ["P", 0.3856, 0.6189, 0.4057], ["P", 0.6323, 0.3979, 0.4009], ["P", 0.8721, 0.1167, 0.4013], ["P", 0.6259, 0.8819, 0.3982], ["P", 0.8834, 0.6154, 0.402], ["In", 0.001, 0.2445, 0.3573], ["In", 0.2426, 0.9992, 0.3564], ["In", 0.9965, 0.7421, 0.3556], ["In", 0.2487, 0.4979, 0.3585], ["In", 0.5038, 0.2602, 0.3606], ["In", 0.7505, 0.0026, 0.3543], ["In", 0.5006, 0.7484, 0.3569], ["In", 0.7557, 0.5072, 0.3551], ["P", 0.125, 0.125, 0.3118], ["P", 0.375, 0.375, 0.3118], ["P", 0.125, 0.625, 0.3118], ["P", 0.375, 0.875, 0.3118], ["P", 0.625, 0.125, 0.3118], ["P", 0.875, 0.375, 0.3118], ["P", 0.625, 0.625, 0.3118], ["P", 0.875, 0.875, 0.3118], ["In", 0.0, 0.0, 0.2673], ["In", 0.25, 0.25, 0.2673], ["In", 0.0, 0.5, 0.2673], ["In", 0.25, 0.75, 0.2673], ["In", 0.5, 0.0, 0.2673], ["In", 0.75, 0.25, 0.2673], ["In", 0.5, 0.5, 0.2673], ["In", 0.75, 0.75, 0.2673], ["P", 0.125, 0.375, 0.2227], ["P", 0.375, 0.125, 0.2227], ["P", 0.125, 0.875, 0.2227], ["P", 0.375, 0.625, 0.2227], ["P", 0.625, 0.375, 0.2227], ["P", 0.875, 0.125, 0.2227], ["P", 0.625, 0.875, 0.2227], ["P", 0.875, 0.625, 0.2227], ["In", 0.0, 0.25, 0.1782], ["In", 0.25, 0.0, 0.1782], ["In", 0.0, 0.75, 0.1782], ["In", 0.25, 0.5, 0.1782], ["In", 0.5, 0.25, 0.1782], ["In", 0.75, 0.0, 0.1782], ["In", 0.5, 0.75, 0.1782], ["In", 0.75, 0.5, 0.1782], ["P", 0.125, 0.125, 0.1337], ["P", 0.375, 0.375, 0.1337], ["P", 0.125, 0.625, 0.1337], ["P", 0.375, 0.875, 0.1337], ["P", 0.625, 0.125, 0.1337], ["P", 0.875, 0.375, 0.1337], ["P", 0.625, 0.625, 0.1337], ["P", 0.875, 0.875, 0.1337], ["In", 0.0041, 0.9998, 0.0886], ["In", 0.2482, 0.2508, 0.0884], ["In", 0.9995, 0.5062, 0.0884], ["In", 0.2492, 0.7534, 0.0886], ["In", 0.4965, 0.0063, 0.0875], ["In", 0.7443, 0.2524, 0.0899], ["In", 0.4951, 0.5052, 0.0886], ["In", 0.7504, 0.749, 0.0904], ["P", 0.1339, 0.3869, 0.0433], ["P", 0.3704, 0.1322, 0.0411], ["P", 0.1405, 0.8888, 0.0428], ["P", 0.376, 0.6349, 0.0437], ["P", 0.6177, 0.3745, 0.0457], ["P", 0.8693, 0.122, 0.0464], ["P", 0.6313, 0.8784, 0.0487], ["P", 0.8771, 0.6351, 0.0427], ["In", 0.9739, 0.2799, 0.0154], ["In", 0.2748, 0.9993, 0.9906], ["In", 0.001, 0.7733, 0.0026], ["In", 0.2577, 0.5136, 0.9946], ["In", 0.4872, 0.2669, 0.9965], ["In", 0.7518, 0.9931, 0.9995], ["In", 0.5062, 0.7641, 0.0019], ["In", 0.7376, 0.5103, 0.0057], ["O", 0.8303, 0.1632, 0.8479], ["O", 0.5101, 0.9898, 0.5013], ["Al", 0.5159, 0.1684, 0.6042], ["O", 0.2191, 0.1139, 0.771], ["Al", 0.1702, 0.0001, 0.8901], ["Si", 0.881, 0.1203, 0.6979], ["O", 0.9531, 0.1099, 0.7389], ["O", 0.7711, 0.0418, 0.6993], ["Al", 0.456, 0.5159, 0.5624], ["O", 0.2101, 0.8558, 0.8814], ["Si", 0.4285, 0.7693, 0.5673], ["O", 0.9709, 0.6894, 0.6955], ["O", 0.0766, 0.4172, 0.9072], ["Al", 0.6873, 0.2467, 0.5324], ["O", 0.8575, 0.9339, 0.8228], ["O", 0.1683, 0.5788, 0.6208], ["O", 0.7941, 0.8319, 0.6567], ["Al", 0.6686, 0.5004, 0.6262], ["Al", 0.1741, 0.7215, 0.942], ["Al", 0.3651, 0.7103, 0.7104], ["Si", 0.026, 0.8202, 0.5937], ["Al", 0.8859, 0.3376, 0.742], ["O", 0.5702, 0.7993, 0.6464], ["O", 0.3245, 0.7129, 0.9442], ["O", 0.7055, 0.6579, 0.8981], ["Al", 0.664, 0.8094, 0.9047], ["Al", 0.2171, 0.6497, 0.5794], ["O", 0.136, 0.4874, 0.692], ["Al", 0.1622, 0.4097, 0.7416], ["O", 0.8741, 0.8509, 0.4758], ["O", 0.1487, 0.6526, 0.8933], ["O", 0.0614, 0.478, 0.4836], ["O", 0.7415, 0.4614, 0.842], ["O", 0.4383, 0.9221, 0.9709], ["Si", 0.8329, 0.3376, 0.5963], ["Si", 0.2978, 0.2826, 0.6299], ["Si", 0.9583, 0.4184, 0.8827], ["Al", 0.6762, 0.4397, 0.7934], ["Si", 0.4208, 0.947, 0.7287], ["O", 0.36, 0.424, 0.543], ["O", 0.4217, 0.3634, 0.4549], ["Al", 0.9289, 0.7814, 0.6602], ["Al", 0.6545, 0.0585, 0.7306], ["Al", 0.368, 0.9423, 0.5071], ["O", 0.1101, 0.3896, 0.5542], ["O", 0.2351, 0.0746, 0.8517], ["Al", 0.7973, 0.5898, 0.8622], ["O", 0.857, 0.3381, 0.8982], ["O", 0.6795, 0.4398, 0.6763], ["Al", 0.0798, 0.0505, 0.7572], ["Si", 0.2282, 0.7363, 0.8613], ["O", 0.491, 0.0494, 0.6384], ["Al", 0.6394, 0.0345, 0.5245], ["Al", 0.7445, 0.5334, 0.711], ["O", 0.6546, 0.9127, 0.9451], ["O", 0.6944, 0.6724, 0.6985], ["Al", 0.2515, 0.9313, 0.5855], ["O", 0.0303, 0.1215, 0.8099], ["O", 0.4484, 0.2073, 0.5107], ["O", 0.3438, 0.9181, 0.4557], ["O", 0.7493, 0.2726, 0.6257], ["O", 0.5232, 0.7624, 0.9141], ["O", 0.0993, 0.9105, 0.7698], ["Al", 0.6213, 0.5819, 0.9325], ["O", 0.6841, 0.5536, 0.7594], ["Al", 0.9551, 0.9082, 0.926], ["Al", 0.1525, 0.1124, 0.5209], ["O", 0.1967, 0.7272, 0.8142], ["O", 0.6992, 0.2115, 0.9347], ["O", 0.7217, 0.1386, 0.4971], ["Si", 0.8222, 0.8268, 0.8508], ["O", 0.3253, 0.6126, 0.6749], ["O", 0.1963, 0.2813, 0.8211], ["Al", 0.4756, 0.1582, 0.6805], ["O", 0.3765, 0.2325, 0.5901], ["O", 0.5432, 0.2569, 0.6448], ["Si", 0.0687, 0.506, 0.5313], ["Al", 0.7739, 0.3351, 0.9411], ["O", 0.023, 0.8848, 0.6386], ["O", 0.1698, 0.2632, 0.6164], ["O", 0.8963, 0.9199, 0.975], ["O", 0.527, 0.0726, 0.9131], ["Al", 0.2021, 0.6077, 0.7789], ["O", 0.5528, 0.4791, 0.598], ["O", 0.3839, 0.4023, 0.9758], ["O", 0.0111, 0.0003, 0.8868], ["O", 0.608, 0.1456, 0.563], ["O", 0.2626, 0.01, 0.5383], ["O", 0.2345, 0.2328, 0.5063], ["O", 0.5669, 0.1869, 0.4413], ["O", 0.3545, 0.9037, 0.7678], ["Al", 0.4926, 0.2919, 0.8322], ["Al", 0.637, 0.6803, 0.5252], ["O", 0.8269, 0.2556, 0.7017], ["Si", 0.2667, 0.1547, 0.8148], ["Si", 0.4173, 0.6801, 0.9099], ["O", 0.2379, 0.2974, 0.726], ["O", 0.9666, 0.3562, 0.8383], ["Al", 0.6236, 0.6969, 0.7485], ["O", 0.9236, 0.5474, 0.8835], ["Al", 0.2569, 0.1569, 0.7169], ["Si", 0.6909, 0.7464, 0.6553], ["O", 0.1636, 0.7993, 0.5842], ["O", 0.6017, 0.2413, 0.8629], ["O", 0.591, 0.0843, 0.9889], ["Al", 0.8088, 0.305, 0.8396], ["Si", 0.5848, 0.1995, 0.9085], ["O", 0.0952, 0.064, 0.477], ["Al", 0.838, 0.8405, 0.5295], ["O", 0.372, 0.6457, 0.5789], ["O", 0.1912, 0.5014, 0.8453], ["Si", 0.5106, 0.2728, 0.4752], ["O", 0.6241, 0.6446, 0.9804], ["O", 0.6009, 0.1883, 0.7095], ["O", 0.8054, 0.3099, 0.5499], ["O", 0.3947, 0.1971, 0.8124], ["O", 0.559, 0.7631, 0.5586], ["Al", 0.696, 0.9252, 0.8023], ["O", 0.5383, 0.5641, 0.5203], ["O", 0.5537, 0.9502, 0.7178], ["O", 0.9492, 0.7107, 0.6091], ["O", 0.7203, 0.6446, 0.623], ["O", 0.6893, 0.4564, 0.9449], ["Al", 0.9295, 0.06, 0.8421], ["O", 0.9628, 0.3177, 0.6069], ["O", 0.7809, 0.6988, 0.5425], ["O", 0.8565, 0.3659, 0.9836], ["O", 0.3879, 0.8672, 0.6013], ["O", 0.5451, 0.3841, 0.7977], ["O", 0.3909, 0.08, 0.7188], ["Al", 0.4042, 0.411, 0.9195], ["Al", 0.0123, 0.5641, 0.7142], ["Si", 0.1692, 0.5102, 0.8925], ["O", 0.0295, 0.3304, 0.7588], ["O", 0.6194, 0.3389, 0.4958], ["O", 0.6824, 0.8613, 0.854], ["O", 0.9652, 0.8706, 0.5549], ["Al", 0.3458, 0.2827, 0.5385], ["O", 0.3324, 0.2005, 0.6664], ["Al", 0.4696, 0.9032, 0.6482], ["O", 0.4917, 0.285, 0.9302], ["Si", 0.2361, 0.5233, 0.6577], ["O", 0.9507, 0.5487, 0.5493], ["O", 0.0791, 0.5466, 0.7607], ["Al", 0.2865, 0.4044, 0.8243], ["O", 0.3767, 0.8618, 0.69], ["O", 0.3541, 0.8102, 0.5293], ["O", 0.8459, 0.8392, 0.8991], ["O", 0.2714, 0.4882, 0.9226], ["O", 0.3912, 0.3783, 0.8629], ["O", 0.8837, 0.4792, 0.7186], ["O", 0.645, 0.6784, 0.4714], ["Al", 0.2212, 0.8379, 0.7721], ["O", 0.3555, 0.6852, 0.8662], ["O", 0.064, 0.1672, 0.5571], ["O", 0.2005, 0.0393, 0.9392], ["O", 0.1924, 0.017, 0.6198], ["O", 0.1307, 0.6335, 0.981], ["O", 0.0641, 0.8187, 0.9438], ["Si", 0.0741, 0.2832, 0.5822], ["O", 0.3103, 0.4145, 0.6416], ["O", 0.803, 0.4744, 0.6018], ["O", 0.681, 0.8041, 0.7754], ["O", 0.8414, 0.7046, 0.8331], ["Si", 0.5456, 0.998, 0.954], ["Al", 0.6797, 0.2792, 0.6728], ["Al", 0.8537, 0.6123, 0.5816], ["O", 0.2451, 0.7125, 0.7432], ["O", 0.1638, 0.6043, 0.5348], ["Al", 0.0507, 0.2681, 0.8068], ["O", 0.1493, 0.0575, 0.7032], ["O", 0.9586, 0.1013, 0.6586], ["O", 0.4838, 0.6916, 0.738], ["O", 0.2737, 0.4743, 0.7768], ["O", 0.664, 0.0511, 0.7822], ["Al", 0.0867, 0.0285, 0.6555], ["O", 0.4798, 0.5524, 0.9157], ["O", 0.789, 0.3369, 0.7836], ["O", 0.7237, 0.9249, 0.5359]]}, "structure_after_r2scan": {"lattice_angstrom": [[11.81, 0.0, 0.0], [0.0, 11.81, 0.0], [0.0, 0.0, 33.136]], "sites_fractional": [["In", 0.9733, 0.9648, 0.4518], ["In", 0.2542, 0.2644, 0.4499], ["In", 0.9993, 0.5007, 0.4375], ["In", 0.2676, 0.7693, 0.4327], ["In", 0.4829, 0.0049, 0.4379], ["In", 0.7278, 0.2136, 0.4447], ["In", 0.5322, 0.5149, 0.4599], ["In", 0.751, 0.7627, 0.4416], ["P", 0.13, 0.3729, 0.3996], ["P", 0.3533, 0.1329, 0.3974], ["P", 0.1081, 0.8693, 0.3996], ["P", 0.3887, 0.6152, 0.4064], ["P", 0.6378, 0.3864, 0.4047], ["P", 0.8768, 0.1123, 0.404], ["P", 0.6225, 0.8833, 0.3992], ["P", 0.8717, 0.6281, 0.3998], ["In", 0.998, 0.2447, 0.3575], ["In", 0.2402, 0.9965, 0.3563], ["In", 0.9973, 0.7456, 0.3537], ["In", 0.2562, 0.5025, 0.3568], ["In", 0.5016, 0.2568, 0.3606], ["In", 0.751, 0.0029, 0.3549], ["In", 0.5, 0.748, 0.357], ["In", 0.7497, 0.4987, 0.3554], ["P", 0.125, 0.125, 0.3118], ["P", 0.375, 0.375, 0.3118], ["P", 0.125, 0.625, 0.3118], ["P", 0.375, 0.875, 0.3118], ["P", 0.625, 0.125, 0.3118], ["P", 0.875, 0.375, 0.3118], ["P", 0.625, 0.625, 0.3118], ["P", 0.875, 0.875, 0.3118], ["In", 0.0, 0.0, 0.2673], ["In", 0.25, 0.25, 0.2673], ["In", 0.0, 0.5, 0.2673], ["In", 0.25, 0.75, 0.2673], ["In", 0.5, 0.0, 0.2673], ["In", 0.75, 0.25, 0.2673], ["In", 0.5, 0.5, 0.2673], ["In", 0.75, 0.75, 0.2673], ["P", 0.125, 0.375, 0.2227], ["P", 0.375, 0.125, 0.2227], ["P", 0.125, 0.875, 0.2227], ["P", 0.375, 0.625, 0.2227], ["P", 0.625, 0.375, 0.2227], ["P", 0.875, 0.125, 0.2227], ["P", 0.625, 0.875, 0.2227], ["P", 0.875, 0.625, 0.2227], ["In", 0.0, 0.25, 0.1782], ["In", 0.25, 0.0, 0.1782], ["In", 0.0, 0.75, 0.1782], ["In", 0.25, 0.5, 0.1782], ["In", 0.5, 0.25, 0.1782], ["In", 0.75, 0.0, 0.1782], ["In", 0.5, 0.75, 0.1782], ["In", 0.75, 0.5, 0.1782], ["P", 0.125, 0.125, 0.1337], ["P", 0.375, 0.375, 0.1337], ["P", 0.125, 0.625, 0.1337], ["P", 0.375, 0.875, 0.1337], ["P", 0.625, 0.125, 0.1337], ["P", 0.875, 0.375, 0.1337], ["P", 0.625, 0.625, 0.1337], ["P", 0.875, 0.875, 0.1337], ["In", 0.0051, 0.998, 0.0886], ["In", 0.249, 0.2488, 0.0883], ["In", 0.0007, 0.5033, 0.0886], ["In", 0.2505, 0.7512, 0.0885], ["In", 0.4976, 0.0039, 0.0872], ["In", 0.7472, 0.2496, 0.09], ["In", 0.496, 0.5036, 0.0885], ["In", 0.7516, 0.7469, 0.0904], ["P", 0.1338, 0.3839, 0.0436], ["P", 0.369, 0.1274, 0.0413], ["P", 0.1385, 0.8842, 0.043], ["P", 0.3762, 0.6315, 0.0436], ["P", 0.6168, 0.3687, 0.0466], ["P", 0.8696, 0.1183, 0.0462], ["P", 0.6295, 0.8729, 0.0488], ["P", 0.8754, 0.6289, 0.0432], ["In", 0.975, 0.2761, 0.0149], ["In", 0.2715, 0.9922, 0.9912], ["In", 0.0002, 0.7642, 0.0037], ["In", 0.2577, 0.5089, 0.995], ["In", 0.4872, 0.2616, 0.9973], ["In", 0.7493, 0.9889, 0.0002], ["In", 0.5066, 0.758, 0.0008], ["In", 0.736, 0.5033, 0.0064], ["O", 0.8255, 0.1494, 0.8501], ["O", 0.4992, 0.9747, 0.5028], ["Al", 0.507, 0.1474, 0.6055], ["O", 0.2142, 0.096, 0.773], ["Al", 0.163, 0.9852, 0.8907], ["Si", 0.8734, 0.0992, 0.7002], ["O", 0.9463, 0.0923, 0.7412], ["O", 0.7656, 0.0181, 0.7025], ["Al", 0.4489, 0.5004, 0.5634], ["O", 0.2014, 0.8398, 0.8827], ["Si", 0.4169, 0.7512, 0.5666], ["O", 0.9573, 0.6693, 0.6975], ["O", 0.0703, 0.4036, 0.9088], ["Al", 0.686, 0.2217, 0.5349], ["O", 0.8511, 0.9193, 0.8239], ["O", 0.1596, 0.5606, 0.6211], ["O", 0.7842, 0.8129, 0.6565], ["Al", 0.6582, 0.48, 0.6279], ["Al", 0.1679, 0.7115, 0.9419], ["Al", 0.3568, 0.6912, 0.7111], ["Si", 0.0173, 0.8, 0.5962], ["Al", 0.8784, 0.3172, 0.7429], ["O", 0.5604, 0.7791, 0.6469], ["O", 0.3186, 0.701, 0.9451], ["O", 0.6997, 0.6445, 0.8987], ["Al", 0.6604, 0.7969, 0.9058], ["Al", 0.2053, 0.6275, 0.5785], ["O", 0.1272, 0.4702, 0.693], ["Al", 0.1543, 0.3914, 0.7425], ["O", 0.875, 0.8351, 0.4787], ["O", 0.1438, 0.6376, 0.8943], ["O", 0.0352, 0.4305, 0.4893], ["O", 0.7364, 0.4473, 0.8428], ["O", 0.4335, 0.9148, 0.9719], ["Si", 0.8248, 0.3154, 0.5988], ["Si", 0.288, 0.2624, 0.6327], ["Si", 0.9527, 0.4051, 0.8837], ["Al", 0.671, 0.4242, 0.7945], ["Si", 0.4137, 0.9267, 0.7297], ["O", 0.3521, 0.4095, 0.5445], ["O", 0.4197, 0.3551, 0.4591], ["Al", 0.9179, 0.7604, 0.6617], ["Al", 0.647, 0.0375, 0.7323], ["Al", 0.3573, 0.9284, 0.5085], ["O", 0.1035, 0.3688, 0.5601], ["O", 0.2317, 0.0605, 0.8537], ["Al", 0.792, 0.576, 0.8628], ["O", 0.8512, 0.3255, 0.8995], ["O", 0.6712, 0.4192, 0.6777], ["Al", 0.0737, 0.0333, 0.7594], ["Si", 0.222, 0.7213, 0.862], ["O", 0.481, 0.0281, 0.6392], ["Al", 0.6292, 0.0118, 0.5259], ["Al", 0.7373, 0.5141, 0.7118], ["O", 0.6491, 0.901, 0.9461], ["O", 0.6859, 0.6528, 0.6986], ["Al", 0.2397, 0.9115, 0.5872], ["O", 0.0252, 0.1062, 0.8115], ["O", 0.4375, 0.1938, 0.5137], ["O", 0.3316, 0.9136, 0.4567], ["O", 0.7402, 0.2483, 0.6272], ["O", 0.5188, 0.7504, 0.9169], ["O", 0.0923, 0.8938, 0.7731], ["Al", 0.6155, 0.5704, 0.9334], ["O", 0.6781, 0.5368, 0.7601], ["Al", 0.9478, 0.8965, 0.9268], ["Al", 0.1448, 0.0983, 0.5239], ["O", 0.1911, 0.7095, 0.8151], ["O", 0.6932, 0.2018, 0.937], ["O", 0.7161, 0.1137, 0.4989], ["Si", 0.8169, 0.8125, 0.852], ["O", 0.317, 0.5933, 0.6757], ["O", 0.1896, 0.2659, 0.8226], ["Al", 0.4682, 0.1371, 0.6819], ["O", 0.3659, 0.2144, 0.5924], ["O", 0.5349, 0.2358, 0.646], ["Si", 0.0542, 0.4777, 0.5354], ["Al", 0.7685, 0.3258, 0.9424], ["O", 0.0163, 0.8619, 0.6414], ["O", 0.1587, 0.2385, 0.6215], ["O", 0.8925, 0.9154, 0.9759], ["O", 0.523, 0.0631, 0.9141], ["Al", 0.1934, 0.5904, 0.7795], ["O", 0.5402, 0.464, 0.6006], ["O", 0.3846, 0.3969, 0.9772], ["O", 0.0044, 0.9863, 0.8874], ["O", 0.6008, 0.1227, 0.5645], ["O", 0.2528, 0.9927, 0.5407], ["O", 0.2248, 0.2204, 0.5096], ["O", 0.5533, 0.1721, 0.4454], ["O", 0.3476, 0.8836, 0.7688], ["Al", 0.4877, 0.2794, 0.8333], ["Al", 0.6307, 0.6673, 0.5272], ["O", 0.8177, 0.2338, 0.7033], ["Si", 0.2611, 0.1402, 0.8164], ["Si", 0.412, 0.6692, 0.911], ["O", 0.229, 0.2782, 0.7276], ["O", 0.9615, 0.3422, 0.8395], ["Al", 0.616, 0.679, 0.7485], ["O", 0.9175, 0.5341, 0.885], ["Al", 0.2505, 0.138, 0.7188], ["Si", 0.6815, 0.7267, 0.6556], ["O", 0.1534, 0.778, 0.5844], ["O", 0.5982, 0.2314, 0.8643], ["O", 0.5867, 0.0739, 0.99], ["Al", 0.8034, 0.2903, 0.8408], ["Si", 0.5804, 0.1898, 0.9098], ["O", 0.0912, 0.0525, 0.4792], ["Al", 0.8324, 0.8215, 0.5318], ["O", 0.3598, 0.6279, 0.5777], ["O", 0.1866, 0.4853, 0.8467], ["Si", 0.5035, 0.2607, 0.4797], ["O", 0.6228, 0.635, 0.9812], ["O", 0.594, 0.1662, 0.7106], ["O", 0.805, 0.2828, 0.5523], ["O", 0.3887, 0.1849, 0.8142], ["O", 0.5485, 0.7459, 0.5604], ["Al", 0.6887, 0.9055, 0.8026], ["O", 0.5357, 0.5477, 0.5222], ["O", 0.5467, 0.9292, 0.7197], ["O", 0.9402, 0.6901, 0.6108], ["O", 0.7129, 0.624, 0.6236], ["O", 0.6816, 0.4448, 0.9463], ["Al", 0.9227, 0.0454, 0.8429], ["O", 0.9538, 0.2985, 0.6118], ["O", 0.7748, 0.6805, 0.5446], ["O", 0.8516, 0.3588, 0.9848], ["O", 0.3761, 0.8471, 0.6013], ["O", 0.5394, 0.3706, 0.7985], ["O", 0.3841, 0.06, 0.7205], ["Al", 0.3994, 0.4004, 0.9202], ["Al", 0.0025, 0.5449, 0.7157], ["Si", 0.1637, 0.4952, 0.8936], ["O", 0.0216, 0.3132, 0.7602], ["O", 0.6183, 0.3166, 0.4995], ["O", 0.6762, 0.8451, 0.8546], ["O", 0.9551, 0.856, 0.5586], ["Al", 0.3361, 0.2686, 0.5419], ["O", 0.3258, 0.1813, 0.6689], ["Al", 0.4585, 0.8816, 0.6479], ["O", 0.4862, 0.2746, 0.9311], ["Si", 0.2264, 0.5053, 0.6584], ["O", 0.9392, 0.5262, 0.5529], ["O", 0.0701, 0.5291, 0.762], ["Al", 0.2808, 0.3886, 0.8249], ["O", 0.3686, 0.8425, 0.6907], ["O", 0.3466, 0.7921, 0.5276], ["O", 0.8368, 0.8265, 0.9007], ["O", 0.2651, 0.4741, 0.9242], ["O", 0.3862, 0.366, 0.8639], ["O", 0.8757, 0.4582, 0.7194], ["O", 0.6386, 0.6683, 0.4734], ["Al", 0.2137, 0.8202, 0.7728], ["O", 0.351, 0.6749, 0.8672], ["O", 0.0548, 0.1475, 0.5607], ["O", 0.1917, 0.0242, 0.9401], ["O", 0.1834, 0.995, 0.6223], ["O", 0.1276, 0.6267, 0.9825], ["O", 0.0555, 0.8058, 0.9443], ["Si", 0.0643, 0.2609, 0.5871], ["O", 0.2989, 0.3951, 0.6427], ["O", 0.7908, 0.4512, 0.6032], ["O", 0.6754, 0.7841, 0.7759], ["O", 0.8389, 0.6906, 0.8345], ["Si", 0.542, 0.9884, 0.9547], ["Al", 0.6714, 0.2581, 0.6743], ["Al", 0.8414, 0.5918, 0.5843], ["O", 0.2359, 0.695, 0.7435], ["O", 0.1486, 0.578, 0.5343], ["Al", 0.0443, 0.2524, 0.8081], ["O", 0.1429, 0.0372, 0.7057], ["O", 0.9513, 0.0789, 0.661], ["O", 0.4758, 0.6731, 0.7385], ["O", 0.2659, 0.458, 0.7775], ["O", 0.6556, 0.0328, 0.784], ["Al", 0.0791, 0.0067, 0.6583], ["O", 0.4737, 0.5418, 0.9168], ["O", 0.7828, 0.3199, 0.785], ["O", 0.7109, 0.8975, 0.5337]]}, "definitions": "The barrier for holes is the channel's valence edge less the insulator's, and that for electrons is the insulator's conduction edge less the channel's. By our own rule, the glass's valence edge passes over one filled level for every 20 anions, which in oxides usually puts it 0.2 to 0.7 eV under the highest, and with nitrogen can put it further. Its conduction edge passes over up to as many empty levels that are spread over fewer than ten atoms.", "run_times": ["r²SCAN and HSE06 on the channel's crystal in our DFT code (8 atoms): 28 s on 16 vCPUs (AMD EPYC).", "melt, quench and vibrations of the glass with PET-MAD, 6 runs (122 atoms): 1,939 to 2,261 s each on 4 vCPUs (AMD EPYC, Intel Xeon).", "r²SCAN relaxation of the glass in our DFT code, 6 runs (122 atoms): 97 to 336 s each on 16 vCPUs (AMD EPYC, Intel Xeon).", "levels of the glass in our DFT code, once with HSE06 and twice with dielectric-dependent PBE0, 6 runs (122 atoms): 254 to 381 s each on 16 vCPUs (Intel Xeon).", "melt and quench of the insulator on the channel with PET-MAD, 10 runs (267 atoms): 795 to 1,652 s each on 16 vCPUs (AMD EPYC, Intel Xeon).", "r²SCAN relaxation of the stack in our DFT code, 10 runs (267 atoms): 190 to 432 s each on 16 vCPUs (AMD EPYC, Intel Xeon)."]}